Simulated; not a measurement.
{"formula": "Li3CeS3", "space_group": "R-3", "property": "Bader charges", "method": {"name": "r²SCAN, with Bader's analysis of the density", "program": "our DFT code", "known_error": "In our tests on over 100 crystals, our DFT code's and VASP's mean charges of an element differed by 0.01 e in the median, and by about 0.3 e at most, in perchlorates, where our DFT code's match a calculation with all the electrons."}, "notes": ["A Bader charge is not an oxidation state: in a salt it's usually smaller, and in an alloy it also counts how the atoms share the space.", "Our own script averages the atoms' charges, and gives any maximum of the density on a bond between two like atoms of a non-metal or metalloid to those atoms.", "The remaining notes are on the crystal's structure and ground state.", "r²SCAN leaves the 4f electron of trivalent Ce at the Fermi level, which can make an insulator a metal. A partly filled 4f shell has several states in r²SCAN, and a calculation can end in one that is up to 0.1 eV per atom above the lowest.", "r²SCAN can choose the wrong magnetic order, or give one to a crystal that really has none."], "caution": "The crystal's structure or ground state is in some doubt; see the notes after the results.", "values": {"mean_charges_e": {"Li": 0.88, "Ce": 1.87, "S": -1.51}, "mean_basin_volumes_Å3": {"Li": 3.7, "Ce": 20.3, "S": 37.7}}, "structure": {"cell": {"a": 7.117, "c": 19.941}, "sites": [["Li", "18f", 0.0102, 0.3076, 0.1234], ["Ce", "6c", 0, 0, 0.3335], ["S", "18f", 0.0038, 0.3625, 0.9136]], "relaxed_in": "r²SCAN", "starting_structure": "a calculated one from the Alexandria database"}, "ground_state": {"method": "r²SCAN", "program": "our DFT code", "energy_above_hull_meV_per_atom": 29, "magnetic_order": "ferromagnetic", "kind_of_order_is_decided_in_this_method": false}, "notes_on_the_results": {"notes": ["The remaining notes are on the crystal's structure and ground state.", "The magnetic order is undecided, since the lowest states are too close to rank with confidence.", "Beside the open 4f shell of trivalent Ce, the gap in r²SCAN usually opens at the 4f levels, and one of this size was typically a third of HSE06's in our tests."]}, "run_times": {"this_property": ["Our DFT code, r²SCAN single point with Bader charges (14 atoms, 7×7×7 k-mesh, spin-polarised): 52 s on 16 vCPUs (Intel Xeon)."]}}